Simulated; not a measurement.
{"series": "A radical breaks one of a surface atom's bonds (the etchant: F; the surface: Si₀.₅Ge₀.₅(100)-(2×1), with one F on each dimer atom; the site: 6; the atom's end groups at first: F; the atom that the radical attacks: the reacting one; the kind of bond: one to the solid; the earlier steps' gas: F₂)", "what_changes": "the number of earlier steps on that atom, and where an atom has unlike bonds the one that breaks", "about": "These values are gathered from the members' own records, and the series may have further members that aren't given here. A pair of members is compared in the methods that have both. The methods disagree on it if two put it in opposite orders, each by more than any stated margin, and it's otherwise too close to tell if one is within that margin. Signs are counted likewise. A percentage is null where the mean size is within the margin. Agreement between methods doesn't show that they're right.", "quantities": [{"quantity": "the largest rise on the whole way from the reactants to the products, any desorption included, in eV", "methods_and_checks": [{"for": ["0, (*GeF)(*Si)₂SiF, bond to *GeF (a dimer bond)", "1, (*Si)₂SiF₂, bond to *Si (a back bond)", "2, (*Si)SiF₃, bond to *Si (a back bond)"], "about": "Plane-wave PAW DFT on slabs in the DFT code, with no zero-point terms. A learned potential proposed the structures, r²SCAN+rVV10 converged them, and any other method is a single point on those. For five abstractions of H from silanes and germane by H or Br atoms in the gas, whose measured activation energies are 0.03 to 0.22 eV, r²SCAN+rVV10 and HSE06-D3(BJ) gave no barrier, and CCSD(T) on r²SCAN+rVV10's paths was 67% too low, so all missed our mark. The highest step of one atom's removal didn't predict the measured activation energies of eight whole etches of Si and SiO₂, and missed our mark. Three of those, all by halogens or their atoms, had a stage for which no path to a stable product was found, and the other five were off by 0.8 eV on average (about 80%). RPBE has no dispersion term, so can put a state that dispersion binds, as it does a large adsorbed molecule, far too high. The methods' agreement is therefore also counted without it. A value “on a cluster” is a hybrid's on the slab, corrected to the named method on a cluster that is cut from it, and so isn't independent of that hybrid's."}, {"for": ["0, (*GeF)(*Si)₂SiF, bond to *Si (a back bond)"], "about": "Plane-wave PAW DFT on slabs in the DFT code, with no zero-point terms. A learned potential proposed the structures, r²SCAN+rVV10 converged them, and any other method is a single point on those. For five abstractions of H from silanes and germane by H or Br atoms in the gas, whose measured activation energies are 0.03 to 0.22 eV, r²SCAN+rVV10 and HSE06-D3(BJ) gave no barrier, and CCSD(T) on r²SCAN+rVV10's paths was 67% too low, so all missed our mark. The highest step of one atom's removal didn't predict the measured activation energies of eight whole etches of Si and SiO₂, and missed our mark. Three of those, all by halogens or their atoms, had a stage for which no path to a stable product was found, and the other five were off by 0.8 eV on average (about 80%). RPBE has no dispersion term, so can put a state that dispersion binds, as it does a large adsorbed molecule, far too high. The methods' agreement is therefore also counted without it."}], "members": [{"member": "0, (*GeF)(*Si)₂SiF, bond to *GeF (a dimer bond)", "note": "No saddle was found. Its own record lists a doubt. A search for the etchant's first reaction there has a record of its own. Its path was found by leading the etchant in along one line, and a free one may react elsewhere first.", "r²SCAN+rVV10": 0.0}, {"member": "0, (*GeF)(*Si)₂SiF, bond to *Si (a back bond)", "note": "No path was found. A search for the etchant's first reaction there has a record of its own."}, {"member": "1, (*Si)₂SiF₂, bond to *Si (a back bond)", "note": "No saddle was found. Its own record lists a doubt.", "r²SCAN+rVV10": 0.0}, {"member": "2, (*Si)SiF₃, bond to *Si (a back bond)", "note": "No saddle was found. Its own record lists a doubt. Earlier steps left its group in a pit, and the value includes the relief of any strain there.", "r²SCAN+rVV10": 0.55, "HSE06-D3(BJ)": 0.46, "rev-vdW-DF2": 0.38, "RPBE": 0.0}]}, {"quantity": "the reaction energy, in eV", "methods_and_checks": [{"for": ["0, (*GeF)(*Si)₂SiF, bond to *GeF (a dimer bond)", "1, (*Si)₂SiF₂, bond to *Si (a back bond)", "2, (*Si)SiF₃, bond to *Si (a back bond)"], "about": "Plane-wave PAW DFT on slabs in the DFT code, with no zero-point terms. A learned potential proposed the structures, r²SCAN+rVV10 converged them, and any other method is a single point on those. For five abstractions of H from silanes and germane by H or Br atoms in the gas, whose measured activation energies are 0.03 to 0.22 eV, r²SCAN+rVV10 and HSE06-D3(BJ) gave no barrier, and CCSD(T) on r²SCAN+rVV10's paths was 67% too low, so all missed our mark. The highest step of one atom's removal didn't predict the measured activation energies of eight whole etches of Si and SiO₂, and missed our mark. Three of those, all by halogens or their atoms, had a stage for which no path to a stable product was found, and the other five were off by 0.8 eV on average (about 80%). RPBE has no dispersion term, so can put a state that dispersion binds, as it does a large adsorbed molecule, far too high. The methods' agreement is therefore also counted without it. A value “on a cluster” is a hybrid's on the slab, corrected to the named method on a cluster that is cut from it, and so isn't independent of that hybrid's."}, {"for": ["0, (*GeF)(*Si)₂SiF, bond to *Si (a back bond)"], "about": "Plane-wave PAW DFT on slabs in the DFT code, with no zero-point terms. A learned potential proposed the structures, r²SCAN+rVV10 converged them, and any other method is a single point on those. For five abstractions of H from silanes and germane by H or Br atoms in the gas, whose measured activation energies are 0.03 to 0.22 eV, r²SCAN+rVV10 and HSE06-D3(BJ) gave no barrier, and CCSD(T) on r²SCAN+rVV10's paths was 67% too low, so all missed our mark. The highest step of one atom's removal didn't predict the measured activation energies of eight whole etches of Si and SiO₂, and missed our mark. Three of those, all by halogens or their atoms, had a stage for which no path to a stable product was found, and the other five were off by 0.8 eV on average (about 80%). RPBE has no dispersion term, so can put a state that dispersion binds, as it does a large adsorbed molecule, far too high. The methods' agreement is therefore also counted without it."}], "members": [{"member": "0, (*GeF)(*Si)₂SiF, bond to *GeF (a dimer bond)", "note": "Its own record lists a doubt. A search for the etchant's first reaction there has a record of its own.", "r²SCAN+rVV10": -4.54, "HSE06-D3(BJ)": -4.25, "rev-vdW-DF2": -4.67, "RPBE": -3.98, "ωB97M-V on a cluster": -4.46}, {"member": "0, (*GeF)(*Si)₂SiF, bond to *Si (a back bond)", "note": "Its own record lists a doubt. A search for the etchant's first reaction there has a record of its own. It's to the lowest product found. The first search's product gives -3.65 eV in r²SCAN+rVV10.", "r²SCAN+rVV10": -3.79, "HSE06-D3(BJ)": -3.53, "rev-vdW-DF2": -3.9, "RPBE": -3.41}, {"member": "1, (*Si)₂SiF₂, bond to *Si (a back bond)", "note": "Its own record lists a doubt.", "r²SCAN+rVV10": -4.04, "CCSD(T) on a cluster": -3.9, "HSE06-D3(BJ)": -3.77, "rev-vdW-DF2": -4.14, "RPBE": -3.71, "ωB97M-V on a cluster": -3.89}, {"member": "2, (*Si)SiF₃, bond to *Si (a back bond)", "note": "Its own record lists a doubt. Earlier steps left its group in a pit, and the value includes the relief of any strain there.", "r²SCAN+rVV10": -4.2, "HSE06-D3(BJ)": -4.12, "rev-vdW-DF2": -4.45, "RPBE": -4.94}], "agreement": {"margin": 0.03, "all methods but RPBE and ωB97M-V on a cluster and CCSD(T) on a cluster": {"on_each_member's_sign": {"agree": 4, "disagree": 0}, "on_each_pair's_order": {"agree": 6, "disagree": 0}}, "all methods": {"on_each_member's_sign": {"agree": 4, "disagree": 0}, "on_each_pair's_order": {"agree": 5, "disagree": 1}}, "HSE06-D3(BJ) against r²SCAN+rVV10": {"on_each_member's_sign": {"agree": 4, "disagree": 0}, "on_each_pair's_order": {"agree": 6, "disagree": 0}, "mean_difference": 0.225, "mean_absolute_difference_as_percent_of_the_mean_size": 5.4, "mean_absolute_difference_in_changes_between_members_as_percent_of_their_mean_size": 26.6}, "rev-vdW-DF2 against r²SCAN+rVV10": {"on_each_member's_sign": {"agree": 4, "disagree": 0}, "on_each_pair's_order": {"agree": 6, "disagree": 0}, "mean_difference": -0.147, "mean_absolute_difference_as_percent_of_the_mean_size": 3.6, "mean_absolute_difference_in_changes_between_members_as_percent_of_their_mean_size": 19.5}, "RPBE against r²SCAN+rVV10": {"on_each_member's_sign": {"agree": 4, "disagree": 0}, "on_each_pair's_order": {"agree": 5, "disagree": 1}, "mean_difference": 0.132, "mean_absolute_difference_as_percent_of_the_mean_size": 12.1, "mean_absolute_difference_in_changes_between_members_as_percent_of_their_mean_size": 163.9}, "ωB97M-V on a cluster against r²SCAN+rVV10": {"on_each_member's_sign": {"agree": 2, "disagree": 0}, "on_each_pair's_order": {"agree": 1, "disagree": 0}, "mean_difference": 0.115, "mean_absolute_difference_as_percent_of_the_mean_size": 2.7, "mean_absolute_difference_in_changes_between_members_as_percent_of_their_mean_size": 14.0}}}]}